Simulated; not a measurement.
{"formula": "CsCu2ICl2", "space_group": "P2_1/m", "property": "dielectric response", "method": {"name": "r²SCAN perturbation theory for the field, and r²SCAN+rVV10 finite displacements for the vibrations, at 0 K", "program": "dft", "known_error": "In our tests against measurements, in r²SCAN, electronic permittivities under 5, in transition metals' compounds, were typically 10% off (4 crystals), and static ones under 20 were 4% off (85, mostly measured at room temperature)."}, "notes": ["Our six compounds of Cu had electronic permittivities 15 to 38% too high.", "The indices and the reflectance, at normal incidence, hold well below the gap and above the vibrations, and the polarisability is by Clausius and Mossotti's relation. A single permittivity is a mean over directions, and the single index and the reflectance follow from the mean electronic permittivity. The principal indices are listed lowest first, and the birefringence is their spread.", "Tensors have x along a and y in the plane of a and b, and a Born tensor is that of the atom at its site's listed position, with a row for each direction of the field. An element's sites are numbered in the structure's order.", "The listed frequencies are harmonic, at Γ and transverse, with each degenerate set given once. Stability away from Γ wasn't calculated.", "The values leave out spin–orbit coupling.", "The remaining notes are on the crystal's structure and ground state.", "r²SCAN+rVV10 puts Cu's and Ag's filled d levels too high, so such a compound's gap is typically 1 to 2 eV too narrow, and can close."], "structure": {"cell": {"a": 7.481, "b": 5.538, "c": 8.487, "beta": 110.19}, "sites": [["Cs", "2e", 0.1654, 0.25, 0.3586], ["Cu", "4f", 0.3878, 0.5088, 0.8501], ["I", "2e", 0.7015, 0.25, 0.9151], ["Cl", "2e", 0.1226, 0.25, 0.7494], ["Cl", "2e", 0.6393, 0.25, 0.3839]], "relaxed_in": "r²SCAN+rVV10", "starting_structure": "a calculated one from the Materials Project"}, "values": {"static_permittivity": 6.1, "electronic_permittivity": 3.62, "ionic_permittivity": 2.48, "refractive_index": 1.9, "principal_refractive_indices": [1.864, 1.884, 1.957], "birefringence": 0.093, "reflectance_below_the_gap": 0.097, "electronic_polarisability_Å3_per_formula_unit": 18.4, "static_permittivity_tensor": [[5.84, 0, 0.06], [0, 6.52, 0], [0.06, 0, 5.93]], "electronic_permittivity_tensor": [[3.54, 0, -0.02], [0, 3.83, 0], [-0.02, 0, 3.48]], "born_charges_e": [{"site": "Cs", "mean": 1.43, "tensor": [[1.46, 0, 0.02], [0, 1.37, 0], [0.02, 0, 1.47]]}, {"site": "Cu", "mean": 0.86, "tensor": [[0.75, 0.06, 0.01], [0, 1.01, -0.01], [0.02, -0.04, 0.81]]}, {"site": "I", "mean": -0.72, "tensor": [[-0.77, 0, 0.1], [0, -0.79, 0], [0.13, 0, -0.6]]}, {"site": "Cl1", "mean": -1.24, "tensor": [[-1.35, 0, -0.26], [0, -1.36, 0], [-0.3, 0, -0.99]]}, {"site": "Cl2", "mean": -1.19, "tensor": [[-0.84, 0, 0.13], [0, -1.23, 0], [0.12, 0, -1.49]]}], "infrared_active_frequencies_cm-1": [41, 57, 59, 63, 71, 72, 92, 105, 105, 121, 154, 164, 206, 228, 232], "permittivity_that_each_adds": [0.01, 0.0, 0.24, 0.35, 0.05, 0.0, 0.18, 0.35, 0.54, 0.14, 0.07, 0.29, 0.01, 0.17, 0.08], "other_optical_frequencies_cm-1": [36, 44, 53, 54, 63, 68, 77, 89, 90, 92, 124, 127, 140, 155, 162, 208, 223, 242], "highest_polar_longitudinal_frequency_cm-1": 245}, "ground_state": {"method": "r²SCAN+rVV10", "program": "dft", "energy_above_hull_meV_per_atom": 0, "magnetic_order": "none"}, "notes_on_the_results": {"notes": ["Of the 2.48 that the ions add to the mean permittivity, 0.54 comes from the vibration at 105 cm⁻¹ (kinetic energy 56% Cu and 32% I), 0.35 from that at 105 cm⁻¹ (86% Cl) and 0.35 from that at 63 cm⁻¹ (63% Cs, 19% I and 14% Cu). The lowest vibration that adds 0.1 or more is at 59 cm⁻¹ (52% Cs, 33% Cu and 11% Cl), and adds 0.24. The polar vibrations' mean frequency, weighted by what each adds and taken over inverse squares, is 92 cm⁻¹.", "The lowest optical vibration's kinetic energy is 30% Cu, 27% I, 26% Cs and 16% Cl, and the highest one's 79% Cl and 21% Cu.", "The structure's symmetry forbids piezoelectricity."]}, "run_times": {"this_property": ["r²SCAN+rVV10 finite-difference Γ-point phonons with their ground state (12 atoms, 48 k-points): 1.8 min on 16 vCPUs (AMD EPYC).", "r²SCAN DFPT permittivity and Born charges with their ground state (12 atoms, 48 k-points, further k-points of its own for the field's response): 28 s on 16 vCPUs (AMD EPYC).", "Together these used 36 vCPU-minutes."]}}